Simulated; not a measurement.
{"formula": "AgSO3F", "space_group": "C2/m", "property": "electric field gradients and quadrupole couplings", "method": {"name": "r²SCAN+rVV10", "program": "dft", "known_error": "In our tests on 74 crystals, 83 quadrupole couplings of various elements lay typically 10% from the measured ones, and within 25% four times in five, though small ones can be far off."}, "notes": ["The gradients are for atoms at rest. Vzz is the tensor's principal value of largest size. A coupling is the size of eQVzz/h, for the isotope's tabulated quadrupole moment Q (Stone, IAEA, INDC(NDS)-0833, 2021). A site's number counts its element's sites in the structure's order.", "The remaining notes are on the crystal's structure and ground state.", "r²SCAN+rVV10 puts Cu's and Ag's filled d levels too high, so such a compound's gap is typically 0.8 to 1.5 eV too narrow, and can close."], "values": {"sites": {"Ag": {"Vzz_1e21_V_per_m2": -5.54, "asymmetry": 0.74}, "S": {"Vzz_1e21_V_per_m2": 9.28, "asymmetry": 0.03, "isotope": "33S", "quadrupole_coupling_size_MHz": 15.6, "highest_NQR_line_MHz": 7.79}, "O1": {"Vzz_1e21_V_per_m2": 13.1, "asymmetry": 0.04, "Vzz_axis": "towards a neighbouring S", "isotope": "17O", "quadrupole_coupling_size_MHz": 8.1, "highest_NQR_line_MHz": 2.43}, "O2": {"Vzz_1e21_V_per_m2": 13.5, "asymmetry": 0.27, "Vzz_axis": "towards a neighbouring S", "isotope": "17O", "quadrupole_coupling_size_MHz": 8.34, "highest_NQR_line_MHz": 2.47}, "F": {"Vzz_1e21_V_per_m2": 23.8, "asymmetry": 0.04}}}, "structure": {"cell": {"a": 9.237, "b": 7.799, "c": 4.599, "beta": 99.46}, "sites": [["Ag", "4g", 0, 0.2517, 0], ["S", "4i", 0.273, 0, 0.3669], ["O", "4i", 0.116, 0, 0.2631], ["O", "8j", 0.1532, 0.3425, 0.6859], ["F", "4i", 0.2843, 0, 0.7172]], "relaxed_in": "r²SCAN+rVV10", "starting_structure": "a calculated one from the Open Quantum Materials Database"}, "ground_state": {"method": "r²SCAN+rVV10", "program": "dft", "energy_above_hull_meV_per_atom": 20, "magnetic_order": "none"}, "notes_on_the_results": {"notes": ["By Löwdin's projections, O1's p orbital along the axis of Vzz holds 1.45 electrons, and the two across it 1.77 each on average; O2's p orbital along the axis of Vzz holds 1.46 electrons, and the two across it 1.77 each on average. These counts move charge from anions to cations, so they compare only between sites with like neighbours, and to about 0.03 electron. In our tests such counts followed large changes of a gradient, but not always those of about 10%.", "The remaining notes are on the crystal's structure and ground state.", "The crystal lies 20 meV per atom above another structure of this formula, one from the Materials Project in space group P2_1."]}, "run_times": {"this_property": ["r²SCAN+rVV10 single point with electric field gradients (12 atoms, 252 k-points): 8 s on 16 vCPUs (AMD EPYC).", "r²SCAN+rVV10 single point (12 atoms, 252 k-points): 9 s on 16 vCPUs (AMD EPYC).", "Together these used 4.5 vCPU-minutes."]}}